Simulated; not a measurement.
{"formula": "GdPdBi", "space_group": "F-43m", "property": "cell", "units": {"volume": "Å³ per atom", "a": "Å"}, "notes": ["A calculated cell leaves out zero-point and thermal expansion, unless its method names them.", "The starting structure is a calculated one from the Materials Project, with 3 atoms in the primitive cell.", "Each ground state has the lowest of a few collinear magnetic orders, which needn't be the real crystal's.", "A method without structure_from relaxed the crystal itself. Its time sums all of its runs on this crystal, with any search of magnetic orders. A method with structure_from starts from that ground state, whose runs its time leaves out, and so does one with relaxed_again_from, which then relaxes the crystal by its own method. Runs on elements and free atoms, which many crystals share, are mostly left out too. Machines differ, so like runs' times can differ severalfold. K-points are counted before symmetry."], "calculated": {"the local density approximation": [{"method": "LDA", "program": "our DFT code", "values": {"volume": 23.94, "a": 6.598}, "magnetic_order": "antiferromagnetic", "vCPU_hours": 0.18, "longest_run": "Our DFT code, LDA single point (6 atoms, 1,372 k-points, spin-polarised): 19 s on 4 vCPUs (AMD EPYC)"}], "GGAs": [{"method": "AM05", "program": "VASP 6.6.1", "values": {"volume": 24.71, "a": 6.668}, "magnetic_order": "antiferromagnetic, undecided"}, {"method": "BLYP", "program": "our DFT code", "values": {"volume": 27.53, "a": 6.913}, "magnetic_order": "antiferromagnetic, undecided", "vCPU_hours": 0.61, "longest_run": "Our DFT code, BLYP single point with band energies (6 atoms, 1,372 k-points, bands at 522 k-points, spin-polarised): 42 s on 16 vCPUs (Intel Xeon)"}, {"method": "PBE", "program": "our DFT code", "values": {"volume": 25.96, "a": 6.779}, "magnetic_order": "antiferromagnetic, undecided", "vCPU_hours": 0.35, "longest_run": "Our DFT code, PBE single point with band energies (6 atoms, 1,372 k-points, bands at 522 k-points, spin-polarised): 31 s on 16 vCPUs (AMD EPYC)"}, {"method": "PBEsol", "program": "our DFT code", "values": {"volume": 24.67, "a": 6.664}, "magnetic_order": "antiferromagnetic, undecided", "vCPU_hours": 0.23, "longest_run": "Our DFT code, PBEsol single point with band energies (6 atoms, 1,372 k-points, bands at 154 k-points, spin-polarised): 23 s on 16 vCPUs (AMD EPYC)"}, {"method": "revPBE", "program": "our DFT code", "values": {"volume": 26.53, "a": 6.829}, "magnetic_order": "antiferromagnetic, undecided", "vCPU_hours": 0.42, "longest_run": "Our DFT code, revPBE single point with band energies (6 atoms, 1,372 k-points, bands at 522 k-points, spin-polarised): 37 s on 16 vCPUs (AMD EPYC)"}, {"method": "RPBE", "program": "our DFT code", "values": {"volume": 26.76, "a": 6.848}, "magnetic_order": "antiferromagnetic, undecided", "vCPU_hours": 0.3, "longest_run": "Our DFT code, RPBE single point with band energies (6 atoms, 1,372 k-points, bands at 522 k-points, spin-polarised): 25 s on 16 vCPUs (AMD EPYC)"}], "GGAs with dispersion forces": [{"method": "BEEF-vdW", "program": "VASP 6.6.1", "values": {"volume": 26.76, "a": 6.848}, "magnetic_order": "antiferromagnetic, undecided"}, {"method": "optB86b-vdW", "program": "VASP 6.6.1", "values": {"volume": 25.24, "a": 6.716}, "magnetic_order": "antiferromagnetic, undecided"}, {"method": "optB88-vdW", "program": "VASP 6.6.1", "values": {"volume": 25.82, "a": 6.767}, "magnetic_order": "antiferromagnetic, undecided"}, {"method": "PBE+D3", "program": "our DFT code", "values": {"volume": 24.84, "a": 6.68}, "magnetic_order": "antiferromagnetic", "vCPU_hours": 0.24, "longest_run": "Our DFT code, PBE+D3 relaxation (3 atoms, 14×14×14 k-mesh, spin-polarised, 3 steps): 29 s on 4 vCPUs (AMD EPYC)"}, {"method": "rev-vdW-DF2", "program": "VASP 6.6.1", "values": {"volume": 25.36, "a": 6.726}, "magnetic_order": "antiferromagnetic, undecided"}, {"method": "revPBE+D3", "program": "our DFT code", "values": {"volume": 24.41, "a": 6.642}, "magnetic_order": "antiferromagnetic", "vCPU_hours": 0.094, "longest_run": "Our DFT code, revPBE+D3 single point with band energies (6 atoms, 256 k-points, bands at 98 k-points, spin-polarised): 19 s on 4 vCPUs (AMD EPYC)"}, {"method": "rVV10", "program": "VASP 6.6.1", "values": {"volume": 26.55, "a": 6.83}, "magnetic_order": "antiferromagnetic, undecided"}, {"method": "vdW-DF-cx", "program": "VASP 6.6.1", "values": {"volume": 24.84, "a": 6.68}, "magnetic_order": "antiferromagnetic, undecided"}, {"method": "vdW-DF2", "program": "VASP 6.6.1", "values": {"volume": 28.56, "a": 6.998}, "magnetic_order": "antiferromagnetic, undecided"}, {"method": "vdW-DF3-opt2", "program": "VASP 6.6.1", "values": {"volume": 25.27, "a": 6.718}, "magnetic_order": "antiferromagnetic, undecided"}], "meta-GGAs": [{"method": "LAK", "program": "VASP 6.6.1", "values": {"volume": 27.14, "a": 6.88}, "magnetic_order": "antiferromagnetic"}, {"method": "r²SCAN", "program": "our DFT code", "values": {"volume": 25.39, "a": 6.729}, "magnetic_order": "antiferromagnetic", "vCPU_hours": 0.44, "longest_run": "Our DFT code, r²SCAN single point with band energies (6 atoms, 1,372 k-points, bands at 98 k-points, spin-polarised): 29 s on 16 vCPUs (AMD EPYC)"}, {"method": "r²SCAN", "program": "VASP 6.6.1", "values": {"volume": 25.4, "a": 6.73}, "magnetic_order": "antiferromagnetic"}, {"method": "r²SCAN+D3", "program": "our DFT code", "values": {"volume": 24.91, "a": 6.686}, "magnetic_order": "antiferromagnetic", "vCPU_hours": 0.48, "longest_run": "Our DFT code, r²SCAN+D3 single point with band energies (6 atoms, 1,372 k-points, bands at 99 k-points, spin-polarised): 30 s on 16 vCPUs (AMD EPYC)"}, {"method": "r²SCAN+D4", "program": "our DFT code", "values": {"volume": 25.14, "a": 6.707}, "magnetic_order": "antiferromagnetic", "vCPU_hours": 0.53, "longest_run": "Our DFT code, r²SCAN+D4 single point with band energies (6 atoms, 1,372 k-points, bands at 99 k-points, spin-polarised): 25 s on 16 vCPUs (Intel Xeon)"}, {"method": "r²SCAN+rVV10", "program": "our DFT code", "values": {"volume": 25.0, "a": 6.694}, "magnetic_order": "antiferromagnetic", "vCPU_hours": 0.45, "longest_run": "Our DFT code, r²SCAN+rVV10 single point with band energies (6 atoms, 1,372 k-points, bands at 99 k-points, spin-polarised): 22 s on 16 vCPUs (AMD EPYC)"}], "hybrid functionals": [{"method": "B3LYP", "program": "our DFT code", "values": {"volume": 26.54, "a": 6.829}, "magnetic_order": "antiferromagnetic", "vCPU_hours": 3.4, "longest_run": "Our DFT code, B3LYP single point with band energies (6 atoms, 108 k-points, bands at 1 k-point, spin-polarised): 2.2 min on 16 vCPUs (AMD EPYC)"}, {"method": "HSE06", "program": "our DFT code", "values": {"volume": 25.32, "a": 6.723}, "magnetic_order": "antiferromagnetic, undecided", "vCPU_hours": 2.2, "longest_run": "Our DFT code, HSE06 single point with band energies (6 atoms, 49 k-points, bands at 1 k-point, spin-polarised): 2.4 min on 16 vCPUs (AMD EPYC)"}, {"method": "HSE06+D3", "program": "our DFT code", "values": {"volume": 23.86, "a": 6.591}, "magnetic_order": "antiferromagnetic, undecided", "vCPU_hours": 2.2, "longest_run": "Our DFT code, HSE06+D3 relaxation (6 atoms, 64 k-points, spin-polarised, 4 steps): 1.8 min on 16 vCPUs (AMD EPYC)"}, {"method": "HSEsol", "program": "our DFT code", "values": {"volume": 24.52, "a": 6.651}, "magnetic_order": "antiferromagnetic, undecided", "vCPU_hours": 3.9, "longest_run": "Our DFT code, HSEsol relaxation (6 atoms, 64 k-points, spin-polarised, 5 steps): 3.4 min on 16 vCPUs (AMD EPYC)"}, {"method": "PBE0", "program": "our DFT code", "values": {"volume": 25.32, "a": 6.722}, "magnetic_order": "antiferromagnetic", "vCPU_hours": 2.9, "longest_run": "Our DFT code, PBE0 relaxation (6 atoms, 64 k-points, spin-polarised, 3 steps): 1.8 min on 16 vCPUs (AMD EPYC)"}, {"method": "r²SCAN0", "program": "our DFT code", "values": {"volume": 25.1, "a": 6.703}, "magnetic_order": "antiferromagnetic", "vCPU_hours": 2.0, "longest_run": "Our DFT code, r²SCAN0 single point (6 atoms, 64 k-points, spin-polarised): 79 s on 16 vCPUs (Intel Xeon)"}, {"method": "r²SCANh", "program": "our DFT code", "values": {"volume": 25.28, "a": 6.719}, "magnetic_order": "antiferromagnetic", "vCPU_hours": 2.1, "longest_run": "Our DFT code, r²SCANh single point (6 atoms, 64 k-points, spin-polarised): 82 s on 16 vCPUs (Intel Xeon)"}]}, "without_a_value": [{"methods": ["SCAN in VASP"], "why": "Our set-up doesn't run it."}, {"methods": ["revTPSS in VASP"], "why": "Our set-up doesn't run it."}, {"methods": ["MS2 in VASP"], "why": "Our set-up doesn't run it."}, {"methods": ["OFR2 in VASP"], "why": "Our set-up doesn't run it."}]}